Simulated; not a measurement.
{"formula": "PdIr2F9", "space_group": "P321", "property": "a calculation that gave no result", "of": {"calculation": "magnetocrystalline anisotropy", "settings": {"functional": "r2SCAN", "self-consistent": false}}, "method": {"name": "magnetocrystalline anisotropy, for the crystal as relaxed in r²SCAN", "program": "dft"}, "notes": ["The remaining notes are on the crystal's structure and ground state.", "Without a U, r²SCAN can turn an insulating oxide or halide with moments into a metal.", "The magnetic orders were compared without spin–orbit coupling, which is strong on Ir, and can change which is lowest.", "r²SCAN can give a metal moments that are too large, or that the real one lacks, and can choose the wrong order."], "caution": "The crystal's structure or ground state is in some doubt; see the notes after the results.", "structure": {"cell": {"a": 5.054, "c": 7.383}, "sites": [["Pd", "1a", 0, 0, 0], ["Ir", "2d", "1/3", "2/3", 0.3462], ["F", "3f", 0.6547, 0, 0.5], ["F", "6g", 0.0353, 0.3502, 0.1912]], "relaxed_in": "r²SCAN", "starting_structure": "a calculated one, made by putting other elements into a structure from the Materials Project or the Crystallography Open Database and relaxing it with the learned potential PET-OMat"}, "ground_state": {"method": "r²SCAN", "program": "dft", "energy_above_hull_meV_per_atom": 45, "magnetic_order": "ferromagnetic"}, "notes_on_the_results": {"notes": ["The anisotropy is not settled, since the spins' response to spin–orbit coupling could not be solved.", "The remaining notes are on the crystal's structure and ground state.", "The Pd ions lie on a symmetry axis and, by a rough count from the net moment, may have their d level partly filled. Uniform strains that split it led to no clearly lower state, but no run started from a Jahn–Teller distortion that alternates from ion to ion. So r²SCAN could have missed a gap that needs such a distortion, or an order of the orbitals or charges.", "The ground state's Fermi level lies about 0.3 eV below a gap of about 0.6 eV, with 1 hole between them for every 12 atoms.", "Spin–orbit coupling takes the ground state's density of states at the Fermi level from 0.36 to 0.46 per eV per atom."]}, "run_times": {"this_calculation": ["r²SCAN single point with force-theorem magnetic anisotropy, stopped by an error (12 atoms, 288 k-points, spin-polarised): 33 s on 16 vCPUs (AMD EPYC)."]}}